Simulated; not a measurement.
{"formula": "KAu(IO3)4", "space_group": "C2", "property": "point defect", "of": {"defect": "Cr on Au's site"}, "method": {"name": "r²SCAN supercell at one k-point, searched from several starting structures in PBEsol, corrected for its size, and set against HSE06's band edges", "program": "VASP 6.6.1, with our DFT code for the band edges and the permittivity, and pydefect 0.10.1 for the correction", "known_error": "Twenty-nine levels of Ti to Cu, nearly all in tetrahedral semiconductors, were 0.2 eV from measured ones on average, but both in gaps of over 3.5 eV were 0.8 too high; formation energies were 0.5 eV off for Schottky and Frenkel pairs, nearly all in halides, and a like calculation of neutral oxygen vacancies was 0.8 eV off."}, "notes": ["Charges from +4 to −3 were calculated, in a supercell of 72 atoms whose images lie 10.0 Å apart. There, at one mean-value k-point, away from Γ, VASP relaxed 43 defect structures with PBEsol, and then, with r²SCAN, the best at each charge that the defect held. A relaxation stops, often at its first step in the second functional, once it is predicted to gain under 4 meV more in the first or 8 meV in the second, and that gain is counted. One that runs out of steps may have up to 50 meV left. The size correction (after Kumagai and Oba) uses a static permittivity of 6.8 to 11.2 by axis.", "Only the nearest neighbours are listed, so longer bonds may be left out.", "The remaining notes are on the crystal's structure and ground state.", "In our tests on compounds of Rh, Ir, Pd, Pt or Au with oxygen or a halogen, the gap in r²SCAN was typically 30 to 50% narrower than HSE06's, which may itself be too wide."], "caution": "Some of these results are doubtful; see the notes after them.", "structure": {"cell": {"a": 13.477, "b": 5.485, "c": 8.373, "beta": 108.96}, "sites": [["K", "2a", 0, -0.008, 0], ["Au", "2b", 0, 0.8187, 0.5], ["I", "4c", 0.1533, 0.506, 0.3423], ["I", "4c", 0.1786, 0.5553, 0.8341], ["O", "4c", 0.0263, 0.4297, 0.1983], ["O", "4c", 0.1029, 0.8366, 0.7308], ["O", "4c", 0.1177, 0.82, 0.4043], ["O", "4c", 0.15, 0.3466, 0.5291], ["O", "4c", 0.1984, 0.1473, 0.1888], ["O", "4c", 0.1962, 0.6819, 0.0409]], "relaxed_in": "r²SCAN", "starting_structure": "a calculated one from the Materials Project"}, "values": {"stable_charges": null, "transition_levels": null, "formation_energy_with_fermi_level_at_valence_band_top_eV": null, "formation_energy_with_fermi_level_in_mid_gap_eV": null}, "ground_state": {"method": "r²SCAN", "program": "our DFT code", "energy_above_hull_meV_per_atom": 0, "magnetic_order": "none"}, "notes_on_the_results": {"notes": ["The band edges are HSE06's, by our DFT code, 3.7 eV apart. Aligned by the mean electrostatic potential, HSE06's valence-band top lies 0.69 eV below r²SCAN's, and its conduction-band bottom 0.44 eV above r²SCAN's, whose gap is 2.61 eV with the supercell's settings. These values leave out spin–orbit coupling, which widens the ground state's gap by 0.02 eV. Unless it is said below, a deep level stays put while those edges move, so its depth changes by that edge's shift.", "The defect's levels aren't settled, since at a charge of +1 and −3 the whole cell rearranged. Started from the same rearrangement, the perfect supercell gains nothing that matters in PBEsol, so the rearrangement is the defect's own, and reaches too far for this cell.", "The study goes on without counting those runs of the defect, so none of the numbers below is settled. As the Fermi level rises through the gap, the defect's charge goes from +4 to +3, then +2, then +1, then 0, then −1, then −2, then −3. (+4/+3) lies 0.50 eV above the valence-band top and 3.24 eV below the conduction-band bottom. (+3/+2) lies 1.16 eV above the valence-band top and 2.58 eV below the conduction-band bottom. (+2/+1) lies 1.78 eV above the valence-band top and 1.96 eV below the conduction-band bottom. (+1/0) lies 1.90 eV above the valence-band top and 1.84 eV below the conduction-band bottom. (0/−1) lies 2.61 eV above the valence-band top and 1.13 eV below the conduction-band bottom. (−1/−2) lies 3.40 eV above the valence-band top and 0.33 eV below the conduction-band bottom. (−2/−3) lies 3.53 eV above the valence-band top and 0.21 eV below the conduction-band bottom. At a charge of −3 the electron has a wide orbital made of the band's own states, so that electron's energy is counted from the conduction-band bottom, and moves with it from r²SCAN to HSE06. But one of the defect's orbitals is on the border between those that move with their band edge and those that don't, which leaves its level (−2/−3) unsettled.", "At a charge of +3, it has 5 O at 1.57 to 1.95 Å, where Au had 4 O at 1.99 Å, and lies 0.8 Å off the site, and one O atom has moved 1.4 Å towards the defect's site. At a charge of +2, with one unpaired electron and 80% of the atoms' spin on one Cr, it has 5 O at 1.56 to 1.95 Å, where Au had 4 O at 1.99 Å, and lies 0.8 Å off the site, and one O atom has moved 1.6 Å off its site. At a charge of +4, with one unpaired electron and 83% of the atoms' spin on two O, it has 5 O at 1.58 to 1.95 Å, where Au had 4 O at 1.99 Å, and lies 0.9 Å off the site, and one O atom has moved 1.2 Å towards the defect's site. At a charge of +1, with two unpaired electrons and 86% of the atoms' spin on one Cr, it has 5 O at 1.81 to 1.95 Å, where Au had 4 O at 1.99 Å, and lies 0.5 Å off the site, and one O atom has moved 1.2 Å towards the defect's site. At a charge of 0, with one unpaired electron and 75% of the atoms' spin on one Cr, it has 5 O at 1.59 to 1.92 Å, where Au had 4 O at 1.99 Å, and lies 0.5 Å off the site, and one O atom has moved 1.7 Å towards the defect's site.", "Formation energy, not settled: 2.57 eV with the Fermi level in mid-gap (−2.74 eV at the valence-band top and 0.92 eV at the conduction-band bottom), with chemical potentials, counted from the elements at 0 K, of −6.76 eV for Cr and −0.36 eV for Au, in equilibrium with solid K₂Au(IO₃)₅ from the Materials Project, solid Au₂O₃ from the Materials Project and solid KCr₃O₈ from the Materials Project. By these energies the crystal can't form from I₂ and O₂ at 1000 K and 1 bar (−1.06 eV for I and −1.10 eV for O), so the growth that needs the least of those gases is taken, whether or not it is the best. Where the energy is below zero, the defect would form until it had moved the Fermi level.", "At a charge of 0 the defect can capture a hole from the valence-band top, which frees 1.90 eV. Its luminescence isn't settled, since its levels aren't, so these numbers are only for information. The atoms then move, by 16.1 amu^½ Å in mass-weighted distance, and give 0.60 eV to phonons, so the emission peaks at 1.30 eV. Of that relaxation, 0.22 eV is the correction for the cell's size, mostly for the ions' polarisation beyond it. The motion and its forces are only those within the cell. By the forces that set off that motion, the phonons' mean energy is 58 meV, and so the Huang–Rhys factor is 10. That makes the band 0.44 eV wide at half its height in the cold, and 0.49 eV at 300 K. The two states' parabolas cross 0.70 eV up, which is the classical barrier to capture without light. Any error in HSE06's gap passes into these energies.", "At a charge of +3, +1, −1, −2 and −3 at least one starting structure didn't settle, or rearranged the whole cell, and is left out. Where Cr has a partly filled d or f shell, its levels are less sure, since r²SCAN misplaces such a shell. That near the conduction-band bottom, and at so high a charge, (−2/−3) may not lie in the gap at all, given the error of the correction for the cell's size.", "These further numbers aren't settled. States at a charge of +1 and −3 aren't counted, since the whole cell rearranged. If they are counted, then by r²SCAN's own states, at +4, +3, +2, +1, 0, −1, −2 and −3, (+2/+1) lies 1.28 eV above the valence-band top, (+1/0) lies 1.34 eV below the conduction-band bottom and the uncounted state at a charge of −3 misses being stable by 0.14 eV. The formation energy in mid-gap is then 2.07 eV, under the conditions of growth that favour the defect most.", "Another form of this crystal is 2 meV per atom lower, so this one may be unstable to a distortion that this supercell can't hold."]}, "run_times": {"this_property": ["Our DFT code, r²SCAN single point (18 atoms, 36 k-points): 22 s on 4 vCPUs (Intel Xeon).", "Our DFT code, HSE06 single point with band energies (18 atoms, 36 k-points, bands at 3 k-points): 4.1 min on 16 vCPUs (Intel Xeon).", "Our DFT code, r²SCAN single point with band energies (18 atoms, 72 k-points, bands at 4 k-points): 38 s on 4 vCPUs (Intel Xeon).", "Our DFT code, r²SCAN DFPT Γ-point phonons, permittivity and Born charges with their ground state (18 atoms, 50 k-points, further k-points of its own for the field's response): 96 s on 16 vCPUs (Intel Xeon).", "pydefect, finite-size charge corrections, 48 runs: 2 to 4 s each on 4 vCPUs, summing to 2.1 min.", "Its runs, timed or not, include those on the perfect crystal, and any on an element, but not those behind its hull of competing phases."]}}